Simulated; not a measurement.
{"series": "Responses to fields and strains: AlN with n Ca on cation sites and n Hf on cation sites, in a cell of 48 formula units, as a film at -1% strain", "what_changes": "the number n", "about": "These values are gathered from the members' own records, and the series may have further members that aren't given here. A pair of members is compared in the methods that have both. The methods disagree on it if two put it in opposite orders, each by more than any stated margin, and it's otherwise too close to tell if one is within that margin. Signs are counted likewise. A percentage is null where the mean size is within the margin. Agreement between methods doesn't show that they're right.", "quantities": [{"quantity": "the wurtzite phase's static permittivity along c", "methods_and_checks": ["DFT, for one domain at 0 K, from structures that the learned potential PET-MAD proposed. Each functional has its own relaxations. Against measurements, the static permittivity of stress-free cells in r²SCAN+rVV10 had errors of −35 to +15% (9 values) in AlN and its alloys."], "members": [{"member": "n = 0 (Al48N48)", "r²SCAN+rVV10": 8.97, "r²SCAN": 9.0, "PBEsol": 9.59, "LDA": 9.34}, {"member": "n = 4 (Al40Ca4Hf4N48)", "r²SCAN+rVV10": 10.67, "r²SCAN": 10.72, "PBEsol": 11.42, "LDA": 11.15}, {"member": "n = 8 (Al32Ca8Hf8N48)", "r²SCAN+rVV10": 12.1, "r²SCAN": 12.34, "PBEsol": 12.78, "LDA": 12.43}], "agreement": {"margin": 0.05, "all methods": {"on_each_member's_sign": {"agree": 3, "disagree": 0}, "on_each_pair's_order": {"agree": 3, "disagree": 0}}, "r²SCAN against r²SCAN+rVV10": {"on_each_member's_sign": {"agree": 3, "disagree": 0}, "on_each_pair's_order": {"agree": 3, "disagree": 0}, "mean_difference": 0.107, "mean_absolute_difference_as_percent_of_the_mean_size": 1.0, "mean_absolute_difference_in_changes_between_members_as_percent_of_their_mean_size": 6.7}, "PBEsol against r²SCAN+rVV10": {"on_each_member's_sign": {"agree": 3, "disagree": 0}, "on_each_pair's_order": {"agree": 3, "disagree": 0}, "mean_difference": 0.683, "mean_absolute_difference_as_percent_of_the_mean_size": 6.5, "mean_absolute_difference_in_changes_between_members_as_percent_of_their_mean_size": 4.2}, "LDA against r²SCAN+rVV10": {"on_each_member's_sign": {"agree": 3, "disagree": 0}, "on_each_pair's_order": {"agree": 3, "disagree": 0}, "mean_difference": 0.393, "mean_absolute_difference_as_percent_of_the_mean_size": 3.7, "mean_absolute_difference_in_changes_between_members_as_percent_of_their_mean_size": 4.8}}}, {"quantity": "the wurtzite phase's e33, in C/m²", "methods_and_checks": ["DFT, for one domain at 0 K, from structures that the learned potential PET-MAD proposed. Each functional has its own relaxations. Against measurements, the constants e of stress-free cells in r²SCAN+rVV10 had errors of −13 to +24% (14 values) in AlN and its alloys."], "members": [{"member": "n = 0 (Al48N48)", "r²SCAN+rVV10": 1.34, "r²SCAN": 1.29, "PBEsol": 1.4, "LDA": 1.46}, {"member": "n = 4 (Al40Ca4Hf4N48)", "r²SCAN+rVV10": 1.49, "r²SCAN": 1.44, "PBEsol": 1.57, "LDA": 1.65}, {"member": "n = 8 (Al32Ca8Hf8N48)", "r²SCAN+rVV10": 1.53, "r²SCAN": 1.42, "PBEsol": 1.61, "LDA": 1.74}], "agreement": {"margin": 0.015, "all methods": {"on_each_member's_sign": {"agree": 3, "disagree": 0}, "on_each_pair's_order": {"agree": 2, "disagree": 1}}, "r²SCAN against r²SCAN+rVV10": {"on_each_member's_sign": {"agree": 3, "disagree": 0}, "on_each_pair's_order": {"agree": 2, "disagree": 1}, "mean_difference": -0.07, "mean_absolute_difference_as_percent_of_the_mean_size": 4.8, "mean_absolute_difference_in_changes_between_members_as_percent_of_their_mean_size": 31.6}, "PBEsol against r²SCAN+rVV10": {"on_each_member's_sign": {"agree": 3, "disagree": 0}, "on_each_pair's_order": {"agree": 3, "disagree": 0}, "mean_difference": 0.0733, "mean_absolute_difference_as_percent_of_the_mean_size": 5.0, "mean_absolute_difference_in_changes_between_members_as_percent_of_their_mean_size": 10.5}, "LDA against r²SCAN+rVV10": {"on_each_member's_sign": {"agree": 3, "disagree": 0}, "on_each_pair's_order": {"agree": 3, "disagree": 0}, "mean_difference": 0.163, "mean_absolute_difference_as_percent_of_the_mean_size": 11.2, "mean_absolute_difference_in_changes_between_members_as_percent_of_their_mean_size": 47.4}}}, {"quantity": "the wurtzite phase's d33 with its plane clamped, in pm/V", "methods_and_checks": ["DFT, for one domain at 0 K, from structures that the learned potential PET-MAD proposed. Each functional has its own relaxations. Against measurements, the constants d of stress-free cells in r²SCAN+rVV10 had errors of −22 to +28% (9 values) in AlN and its alloys."], "members": [{"member": "n = 0 (Al48N48)", "r²SCAN+rVV10": 3.23, "r²SCAN": 3.13, "PBEsol": 3.67, "LDA": 3.65}, {"member": "n = 4 (Al40Ca4Hf4N48)", "r²SCAN+rVV10": 4.75, "r²SCAN": 4.59, "PBEsol": 5.44, "LDA": 5.47}, {"member": "n = 8 (Al32Ca8Hf8N48)", "r²SCAN+rVV10": 6.29, "r²SCAN": 5.83, "PBEsol": 7.15, "LDA": 7.46}], "agreement": {"margin": 0.05, "all methods": {"on_each_member's_sign": {"agree": 3, "disagree": 0}, "on_each_pair's_order": {"agree": 3, "disagree": 0}}, "r²SCAN against r²SCAN+rVV10": {"on_each_member's_sign": {"agree": 3, "disagree": 0}, "on_each_pair's_order": {"agree": 3, "disagree": 0}, "mean_difference": -0.24, "mean_absolute_difference_as_percent_of_the_mean_size": 5.0, "mean_absolute_difference_in_changes_between_members_as_percent_of_their_mean_size": 11.8}, "PBEsol against r²SCAN+rVV10": {"on_each_member's_sign": {"agree": 3, "disagree": 0}, "on_each_pair's_order": {"agree": 3, "disagree": 0}, "mean_difference": 0.663, "mean_absolute_difference_as_percent_of_the_mean_size": 13.9, "mean_absolute_difference_in_changes_between_members_as_percent_of_their_mean_size": 13.7}, "LDA against r²SCAN+rVV10": {"on_each_member's_sign": {"agree": 3, "disagree": 0}, "on_each_pair's_order": {"agree": 3, "disagree": 0}, "mean_difference": 0.77, "mean_absolute_difference_as_percent_of_the_mean_size": 16.2, "mean_absolute_difference_in_changes_between_members_as_percent_of_their_mean_size": 24.5}}}, {"quantity": "the wurtzite phase's thickness coupling kt², in %", "methods_and_checks": ["DFT, for one domain at 0 K, from structures that the learned potential PET-MAD proposed. Each functional has its own relaxations. Against measurements, the coupling of stress-free cells in r²SCAN+rVV10 had errors of −4 to +94% (7 values) in AlN and its alloys."], "members": [{"member": "n = 0 (Al48N48)", "r²SCAN+rVV10": 5.2, "r²SCAN": 4.8, "PBEsol": 5.7, "LDA": 6.1}, {"member": "n = 4 (Al40Ca4Hf4N48)", "r²SCAN+rVV10": 7.0, "r²SCAN": 6.5, "PBEsol": 7.8, "LDA": 8.4}, {"member": "n = 8 (Al32Ca8Hf8N48)", "r²SCAN+rVV10": 8.3, "r²SCAN": 7.0, "PBEsol": 9.3, "LDA": 10.6}], "agreement": {"margin": 0.15, "all methods": {"on_each_member's_sign": {"agree": 3, "disagree": 0}, "on_each_pair's_order": {"agree": 3, "disagree": 0}}, "r²SCAN against r²SCAN+rVV10": {"on_each_member's_sign": {"agree": 3, "disagree": 0}, "on_each_pair's_order": {"agree": 3, "disagree": 0}, "mean_difference": -0.733, "mean_absolute_difference_as_percent_of_the_mean_size": 10.7, "mean_absolute_difference_in_changes_between_members_as_percent_of_their_mean_size": 29.0}, "PBEsol against r²SCAN+rVV10": {"on_each_member's_sign": {"agree": 3, "disagree": 0}, "on_each_pair's_order": {"agree": 3, "disagree": 0}, "mean_difference": 0.767, "mean_absolute_difference_as_percent_of_the_mean_size": 11.2, "mean_absolute_difference_in_changes_between_members_as_percent_of_their_mean_size": 16.1}, "LDA against r²SCAN+rVV10": {"on_each_member's_sign": {"agree": 3, "disagree": 0}, "on_each_pair's_order": {"agree": 3, "disagree": 0}, "mean_difference": 1.53, "mean_absolute_difference_as_percent_of_the_mean_size": 22.4, "mean_absolute_difference_in_changes_between_members_as_percent_of_their_mean_size": 45.2}}}, {"quantity": "the wurtzite phase's C33, in GPa", "methods_and_checks": ["DFT, for one domain at 0 K, from structures that the learned potential PET-MAD proposed. Each functional has its own relaxations. Against measurements, the stiffness of stress-free cells in r²SCAN+rVV10 had errors of −16 to +14% (19 values) in AlN and its alloys."], "members": [{"member": "n = 0 (Al48N48)", "r²SCAN+rVV10": 414.0, "r²SCAN": 413.0, "PBEsol": 383.0, "LDA": 401.0}, {"member": "n = 4 (Al40Ca4Hf4N48)", "r²SCAN+rVV10": 314.0, "r²SCAN": 314.0, "PBEsol": 289.0, "LDA": 302.0}, {"member": "n = 8 (Al32Ca8Hf8N48)", "r²SCAN+rVV10": 244.0, "r²SCAN": 243.0, "PBEsol": 225.0, "LDA": 233.0}], "agreement": {"margin": 1.5, "all methods": {"on_each_member's_sign": {"agree": 3, "disagree": 0}, "on_each_pair's_order": {"agree": 3, "disagree": 0}}, "r²SCAN against r²SCAN+rVV10": {"on_each_member's_sign": {"agree": 3, "disagree": 0}, "on_each_pair's_order": {"agree": 3, "disagree": 0}, "mean_difference": -0.667, "mean_absolute_difference_as_percent_of_the_mean_size": 0.2, "mean_absolute_difference_in_changes_between_members_as_percent_of_their_mean_size": 0.6}, "PBEsol against r²SCAN+rVV10": {"on_each_member's_sign": {"agree": 3, "disagree": 0}, "on_each_pair's_order": {"agree": 3, "disagree": 0}, "mean_difference": -25.0, "mean_absolute_difference_as_percent_of_the_mean_size": 7.7, "mean_absolute_difference_in_changes_between_members_as_percent_of_their_mean_size": 7.1}, "LDA against r²SCAN+rVV10": {"on_each_member's_sign": {"agree": 3, "disagree": 0}, "on_each_pair's_order": {"agree": 3, "disagree": 0}, "mean_difference": -12.0, "mean_absolute_difference_as_percent_of_the_mean_size": 3.7, "mean_absolute_difference_in_changes_between_members_as_percent_of_their_mean_size": 1.2}}}]}